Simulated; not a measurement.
{"formula": "La3BiO6", "space_group": "R-3", "property": "surface energy and band edges", "of": {"face": "(1 0 -1 1)", "termination": "half a plane of Bi, with O at 0.22 Å beneath it as cut"}, "method": {"name": "r²SCAN on a slab", "program": "dft"}, "notes": ["The cut leaves half of one plane on each side, and a face that ends in a whole plane can have very different values.", "The cut breaks 11.8 La–O (2.38 to 2.46 Å) and 5.9 Bi–O (2.37 Å) bonds per nm², for the two new faces together.", "The slab is bare and stoichiometric. A learned potential (PET-OMat) chose its cut and starting positions, from which r²SCAN relaxed it.", "The values leave out spin–orbit coupling.", "The remaining notes are on the crystal's structure and ground state.", "With spin–orbit coupling a gap in r²SCAN is usually too narrow, so it needn't be nearer the real one than the gap without."], "caution": "Some of these results are doubtful; see the notes after them.", "values": {"surface_energy_J_per_m2": null, "ionisation_energy_eV": null, "electron_affinity_eV": null}, "structure": {"cell": {"a": 10.253, "c": 11.95}, "sites": [["La", "18f", 0.0389, 0.2656, 0.2087], ["Bi", "3a", 0, 0, 0], ["Bi", "3b", 0, 0, 0.5], ["O", "18f", 0.028, 0.1879, 0.8713], ["O", "18f", 0.0287, 0.2192, 0.4045]], "relaxed_in": "r²SCAN", "starting_structure": "a calculated one from the Alexandria database", "slab": {"atoms": 80, "thickness_A": 14.3, "surface_cell": {"a": 7.14, "b": 14.27, "gamma": 88.1}}}, "ground_state": {"method": "r²SCAN", "program": "dft", "energy_above_hull_meV_per_atom": 56, "magnetic_order": "none"}, "notes_on_the_results": {"notes": ["More than 3.5 Å below the face, neighbouring atoms move 0.6 Å against each other as the slab relaxes, so it may no longer be a piece of this crystal. So its figures are unreliable, and none is given as a value.", "The remaining notes are on the crystal's structure and ground state.", "Without spin–orbit coupling, a wide gap in r²SCAN of an oxide of Bi is typically within about 10% of the measured edge of absorption."], "on_the_method": {"known_error": "None applies, since it gives no value."}}, "run_times": {"this_property": ["The learned potential PET-OMat, first guess at the structure, which DFT may not use (20 atoms): 9 s on 4 vCPUs (AMD EPYC).", "The learned potential PET-OMat, screening and relaxations of candidate slabs, 4 runs (at most 128 atoms): from 2.3 min (1 face) to 7.1 min (14 faces) on 16 vCPUs (AMD EPYC), summing to 14 min.", "r²SCAN relaxation in a fixed cell, 4 runs (cell with vacuum): from 2.0 min (80 atoms, 6 k-points, 9 steps) to 4.5 min (160 atoms, 3 k-points, 11 steps) on 16 vCPUs (AMD EPYC), summing to 12 min.", "r²SCAN single point, 12 runs: from 12 s (40 atoms, 24 k-points) to 11 min (120 atoms, 32 k-points, cell with vacuum) on 16 vCPUs, summing to 32 min.", "r²SCAN single point, 3 runs (20 atoms): from 11 s (33 k-points) to 35 s (52 k-points) on 4 vCPUs, summing to 67 s.", "r²SCAN single point with band energies (160 atoms, 3 k-points, bands at 11 k-points, cell with vacuum): 4.9 min on 16 vCPUs (AMD EPYC).", "r²SCAN single point with band energies (20 atoms, 3×3×3 k-mesh, bands at 1 k-point): 11 s on 4 vCPUs (AMD EPYC).", "HSE06 single point with band energies (20 atoms, 3×3×3 k-mesh, bands at 2 k-points): 28 s on 16 vCPUs (AMD EPYC).", "HSE06 single point (100 atoms, 2 k-points, cell with vacuum): 43 min on 32 vCPUs (AMD EPYC).", "Together these used 40 vCPU-hours.", "These runs were for 5 cuts of its faces together."]}}